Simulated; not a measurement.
{"formula": "ZnInGaO4", "space_group": "R3m", "property": "point defect", "of": {"defect": "Zr on Zn's site"}, "method": {"name": "r²SCAN supercell at one k-point, searched from several starting structures in PBEsol, corrected for its size, and set against HSE06's band edges, with the energies of the states that are stable or nearly so from a larger supercell of 175 atoms", "program": "VASP 6.6.1, with our DFT code for the band edges and the permittivity, and pydefect 0.10.1 for the correction", "known_error": "Twenty-nine levels of Ti to Cu, nearly all in tetrahedral semiconductors, were 0.2 eV from measured ones on average, but both in gaps of over 3.5 eV were 0.8 too high; formation energies were 0.5 eV off for Schottky and Frenkel pairs, nearly all in halides, and a like calculation of neutral oxygen vacancies was 0.8 eV off; those tests had no larger supercell and no 4d or 5d guest."}, "notes": ["Charges from +2 to 0 were calculated, in a supercell of 63 atoms whose images lie 9.9 Å apart. There, at one mean-value k-point, away from Γ, VASP relaxed eleven defect structures with PBEsol, and then, with r²SCAN, the best at each charge that the defect held. A relaxation stops, often at its first step in the second functional, once it is predicted to gain under 4 meV more in the first or 8 meV in the second, and that gain is counted. One that runs out of steps may have up to 50 meV left. The size correction (after Kumagai and Oba) uses a static permittivity of 9.4 to 13.0 by axis.", "Each charge's spin was chosen at a k-point that splits degenerate levels, and in PBEsol unless another came close there, so a higher one may be the true one. Only the nearest neighbours are listed, so longer bonds may be left out. HSE06 often makes so wide a gap too narrow, by a few tenths of an eV or, in the widest, by over 2 eV, so levels may lie further from one edge or both than is given, and one just inside the true gap may be missed. The edges' error also passes into the formation energies of charged states, and of those with a shallow or localised carrier.", "The remaining notes are on the crystal's structure and ground state.", "The gap of an oxide of Zn, Cd, In or tetravalent Sn in r²SCAN is often half the real one."], "caution": "Some of these results are doubtful; see the notes after them.", "structure": {"cell": {"a": 3.311, "c": 25.764}, "sites": [["Zn", "3a", 0, 0, 0], ["In", "3a", 0, 0, 0.2157], ["Ga", "3a", 0, 0, 0.4316], ["O", "3a", 0, 0, 0.0977], ["O", "3a", 0, 0, 0.3553], ["O", "3a", 0, 0, 0.5074], ["O", "3a", 0, 0, 0.9235]], "relaxed_in": "r²SCAN", "starting_structure": "a calculated one from the Materials Project"}, "values": {"host_band_gap_eV": 3.01, "stable_charges": [2, 1, 0], "further_charges_may_be_stable": true, "transition_levels": [{"charges": "+2/+1", "above_valence_band_eV": 2.9, "below_conduction_band_eV": 0.11, "kind": "shallow donor"}, {"charges": "+1/0", "above_valence_band_eV": 2.98, "below_conduction_band_eV": 0.03, "kind": "shallow donor"}], "formation_energy_with_fermi_level_at_valence_band_top_eV": {"+2": -4.64, "+1": -1.74, "0": 1.24}, "formation_energy_with_fermi_level_in_mid_gap_eV": -1.63, "growth_for_these_energies": {"favours_the_defect": "most", "chemical_potentials_from_elements_at_0_K_eV": {"Zr": -5.09, "Zn": -0.21}, "in_equilibrium_with": ["the phases into which the crystal would decompose, in its place", "solid In₂O₃ from the Materials Project", "solid ZnO from the Materials Project", "solid InO from Alexandria", "solid ZrO₂ from the Materials Project"]}}, "ground_state": {"method": "r²SCAN", "program": "our DFT code", "energy_above_hull_meV_per_atom": 22, "magnetic_order": "none"}, "notes_on_the_results": {"notes": ["Aligned by the mean electrostatic potential, HSE06's valence-band top lies 0.96 eV below r²SCAN's, and its conduction-band bottom 0.29 eV above r²SCAN's, whose gap is 1.76 eV with the supercell's settings. Unless it is said below, a deep level stays put while those edges move, so its depth changes by that edge's shift.", "With r²SCAN, VASP also relaxed the states that are stable or nearly so in a larger supercell, of 175 atoms whose images lie 12.8 Å apart, and corrected them likewise. That changed their energies by −0.07 eV at +2. The results include those changes, while the structures and any other state's energy are the first cell's. Counting from the valence-band top, the first cell alone gave (+2/+1) shallow, about 0.11 eV from the conduction-band bottom by a hydrogen-like model; (+1/0) shallow, about 0.029 eV from the conduction-band bottom by a hydrogen-like model.", "The level (+2/+1) is shallow: no deeper state of its electron was found by a search that began in PBEsol, and a hydrogen-like model with a calculated band mass of 0.23 free-electron masses binds it by roughly 0.11 eV. The level (+1/0) is shallow: no deeper state of its electron was found by a search that began in PBEsol, and a hydrogen-like model with a calculated band mass of 0.23 free-electron masses binds it by roughly 0.029 eV.", "At a charge of +2, it has 5 O at 1.99 to 2.33 Å, where Zn had 5 O at 1.97 to 2.52 Å.", "These energies put the crystal 22 meV per atom above its competing phases of other formulas, which is within the functional's error, so it is taken as level with them, which narrows the chemical potentials' range or fixes them.", "Where Zr has a partly filled d or f shell, its levels are less sure, since r²SCAN misplaces such a shell. No run was made at a negative charge, since the search stops where PBEsol shows no level of the defect's own for more electrons, so such a state isn't ruled out.", "O₂ is taken as no richer than at 1000 K and 1 bar, and all else is at 0 K. With the Fermi level less than 2.32 eV above the valence-band top its energy is below zero, so it would form until it had pushed the Fermi level back.", "The functionals r²SCAN, HSE06 and DD-RSH-CAM agree that this defect can turn positive (a donor level), and that it is stable at a charge of +2, +1 and 0. A level counts here however deep it is, and needn't dope the crystal. Further charges may be stable in each. Of the levels that can be compared, (+2/+1) differs most: r²SCAN, HSE06 and DD-RSH-CAM make it shallow by the same hydrogen-like model, and differ by 2% of the gap. These results aren't independent: each hybrid starts from r²SCAN's structures and spins and tries no other charge, and r²SCAN takes HSE06's band edges.", "Across a series of dopants on Zn's site in this crystal, r²SCAN, HSE06 and DD-RSH-CAM mostly agree on the trend of the levels that all three give as values. Among 15 dopants, 74 pairs of those levels have the same charges and lie at least 5% of the gap apart in some functional, and all three put 62 of these pairs in the same order. That leaves out any level that one of them doesn't settle, on which they may agree less. On whether a dopant can turn positive, negative, both or neither anywhere in the gap, they agree for 13 of the 15 whose stable charges all three give."]}, "run_times": {"this_property": ["Our DFT code, r²SCAN single point (7 atoms, 121 k-points): 4 s on 4 vCPUs (AMD EPYC).", "Our DFT code, HSE06 single point with band energies (7 atoms, 121 k-points, bands at 3 k-points): 31 s on 16 vCPUs (AMD EPYC).", "Our DFT code, r²SCAN single point with band energies (7 atoms, 432 k-points, bands at 4 k-points): 5 s on 4 vCPUs (AMD EPYC).", "Our DFT code, r²SCAN DFPT Γ-point phonons, permittivity and Born charges with their ground state (7 atoms, 256 k-points, further k-points of its own for the field's response): 15 s on 16 vCPUs (AMD EPYC).", "pydefect, finite-size charge corrections, 7 runs: 2 to 3 s each on 4 vCPUs (AMD EPYC), summing to 17 s.", "Its runs, timed or not, include those on the perfect crystal, and any on an element, but not those behind its hull of competing phases."]}}